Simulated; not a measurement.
{"formula": "Ge2TeSe", "space_group": "Pm", "property": "Bader charges", "method": {"name": "r²SCAN+rVV10, with Bader's analysis of the density", "program": "our DFT code", "known_error": "In our tests on over 100 crystals, our DFT code's and VASP's mean charges of an element differed by 0.01 e in the median, and by about 0.3 e at most, in perchlorates, where our DFT code's match a calculation with all the electrons."}, "notes": ["Sites are numbered by element in the order of the structure's list, and are given only where an element's atoms differ by 0.05 e or more.", "A Bader charge is not an oxidation state: in a salt it's usually smaller, and in an alloy it also counts how the atoms share the space.", "Our own script averages the atoms' charges, and gives any maximum of the density on a bond between two like atoms of a non-metal or metalloid to those atoms.", "Electrons between the atoms, as in an electride, count as an atom's unless the density has a maximum there.", "The values leave out spin–orbit coupling."], "caution": "The crystal's structure or ground state is in some doubt; see the notes after the results.", "values": {"mean_charges_e": {"Ge": 0.54, "Te": -0.39, "Se": -0.68}, "charges_of_unlike_sites_e": {"Ge1": 0.59, "Ge2": 0.48}, "mean_basin_volumes_Å3": {"Ge": 20.3, "Te": 32.5, "Se": 28.8}}, "structure": {"cell": {"a": 4.276, "b": 4.045, "c": 5.91, "beta": 94.32}, "sites": [["Ge", "1a", 0, 0, 0], ["Ge", "1b", 0.4645, 0.5, 0.4688], ["Te", "1a", 0.9223, 0, 0.5162], ["Se", "1b", 0.3965, 0.5, 0.03]], "relaxed_in": "r²SCAN+rVV10", "starting_structure": "an ordered model of a disordered alloy, made by putting other elements into a structure from the Materials Project or the Crystallography Open Database and relaxing it with the learned potential PET-OMat"}, "ground_state": {"method": "r²SCAN+rVV10", "program": "our DFT code", "energy_above_hull_meV_per_atom": 58, "magnetic_order": "none"}, "notes_on_the_results": {"notes": ["The remaining notes are on the crystal's structure and ground state.", "The ground state's bands, in r²SCAN+rVV10, touch or overlap only slightly, and that functional can close a real gap."]}, "run_times": {"this_property": ["Our DFT code, r²SCAN+rVV10 single point with Bader charges (4 atoms, 350 k-points): 16 s on 4 vCPUs (AMD EPYC)."]}}